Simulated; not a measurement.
{"formula": "K2TmSbTe4", "space_group": "P2/m", "property": "relaxed structure and formation energy", "method": {"name": "r²SCAN+rVV10", "program": "our DFT code"}, "notes": ["A learned potential took the relaxation's first steps, and DFT finished it. No distortion of lower symmetry was looked for, except any that an order of spins or orbitals brings, so the crystal may be unstable against one.", "The values with spin–orbit coupling rest on a further run, with no atom moved. All the others leave it out. In our tests on six compounds, our DFT code and VASP differed by 0.01 eV per atom on average in the coupling's effect on the formation energy.", "The hull is built from a list of measured and predicted phases of these elements, in the same method. Most of those were relaxed by a learned potential and then loosely by DFT, which in a few left the potential's cell as it was.", "A label such as K1 counts that element's sites, in the structure's order.", "The formation energy is relative to bcc K, hcp Tm (taken without spin, though weak 5d moments would lower that metal by about 25 meV per atom in r²SCAN with 4f frozen), rhombohedral Sb and trigonal Te.", "Our list of phases has no other structure of this formula, so none was compared.", "Tm is calculated as trivalent, with its 4f electrons held in the core, so their moment and levels are left out. Its PAW file is pslibrary's, regenerated with an added f projector that was set by agreement with VASP.", "Holding 4f in the core leaves false steps in formation energy from one lanthanide to the next. The energy above the hull mostly cancels these steps. A frozen 4f shell overstates the lanthanides' contraction. In our r²SCAN tests against measured cells, insulators' volumes were typically 2% too large with Pr or Nd and 1 to 2% too small with Dy to Tm, against 0.5% too large with Y, La or Lu. Tm's empty 4f level may really lie below the conduction band, and narrow the gap.", "The gap in r²SCAN+rVV10 is typically 20 to 30% too narrow, by our tests.", "With spin–orbit coupling a gap in r²SCAN+rVV10 is usually too narrow, so it needn't be nearer the real one than the gap without.", "Its values with spin–orbit coupling are our DFT code's without it, plus the changes that VASP finds in r²SCAN, since our DFT code can't add it with our PAW files that hold 4f electrons in the core."], "structure": {"cell": {"a": 7.728, "b": 4.425, "c": 8.481, "beta": 107.36}, "sites": [["K", "1a", 0, 0, 0], ["K", "1e", 0.5, 0.5, 0], ["Tm", "1f", 0, 0.5, 0.5], ["Sb", "1g", 0.5, 0, 0.5], ["Te", "2m", 0.2337, 0, 0.7074], ["Te", "2n", 0.2608, 0.5, 0.2916]], "relaxed_in": "r²SCAN+rVV10", "before_relaxation": {"source": "a calculated one from the Alexandria database", "space_group": "P2/m", "cell": {"a": 7.815, "b": 4.482, "c": 8.619, "beta": 107.35}, "sites": [["K", "1a", 0, 0, 0], ["K", "1e", 0.5, 0.5, 0], ["Tm", "1f", 0, 0.5, 0.5], ["Sb", "1g", 0.5, 0, 0.5], ["Te", "2m", 0.2327, 0, 0.7044], ["Te", "2n", 0.2615, 0.5, 0.2948]]}}, "values": {"formation_energy_eV_per_atom": -1.119, "energy_above_hull_meV_per_atom": 1, "band_gap_eV": 1.51, "gap_is_direct": false, "least_direct_gap_eV": 1.53, "density_g_per_cm3": 5.27, "volume_Å3_per_atom": 34.6, "magnetic_order_without_4f_moments": "none", "formation_energy_with_spin_orbit_eV_per_atom": -1.105, "band_gap_with_spin_orbit_eV": 1.35, "least_direct_gap_with_spin_orbit_eV": 1.35, "dimensions_of_bonding": 3, "is_polar": false, "nearest_neighbours_Å": {"Tm–Te": 3.05, "Sb–Te": 3.08, "K–Te": 3.48}, "neighbours": {"K1": "6 Te at 3.48 Å [KTe₆ octahedron, angles 79 to 101°]", "K2": "6 Te at 3.50 Å [KTe₆ octahedron, angles 78 to 102°]", "Tm": "6 Te (2 at 3.05 and 4 at 3.06 Å) [TmTe₆ octahedron]", "Sb": "6 Te at 3.08 Å [SbTe₆ octahedron, angles 86 to 94°]", "Te1": "2 Tm at 3.06 Å, 1 Sb at 3.08 Å and 3 K (1 at 3.48 and 2 at 3.50 Å)", "Te2": "1 Tm at 3.05 Å, 2 Sb at 3.08 Å and 3 K (2 at 3.48 and 1 at 3.50 Å)"}, "lowest_mixture_of_other_formulas": [{"formula": "KSbTe2", "space_group": "R-3m", "share_of_atoms": 0.5, "formation_energy_eV_per_atom": -0.611, "structure_is_by_analogy": true}, {"formula": "KTmTe2", "space_group": "R-3m", "share_of_atoms": 0.5, "formation_energy_eV_per_atom": -1.629, "structure_is_by_analogy": true}], "energy_above_that_mixture_meV_per_atom": 1}, "notes_on_the_results": {"notes": ["Through its 6 Te, Tm shares edges with 2 Tm and 4 Sb. Through its 6 Te, Sb shares edges with 4 Tm and 2 Sb. That count leaves out K.", "No moments survive from a start with parallel spins.", "The band gap is indirect, from the zone-boundary point k = (0, 0.5, 0) to the zone-boundary point k = (0.5, 0, 0). The least direct gap lies at the zone-boundary point k = (0.5, 0, 0). Here k is in the reciprocal axes of the conventional cell.", "In VASP's r²SCAN, the gap with spin–orbit coupling is 1.36 eV, against 1.52 eV without it. Its band edges weren't searched for again with spin–orbit coupling, so its gap with that may be too wide."], "on_the_method": {"known_error": "On compounds with a large volume per atom in our tests, it missed measured formation enthalpies by 0.06 eV per atom and volumes by 1.7% on average. Its competing phases and elements may have used any of our builds. Put on one zero, their energies agreed within 0.13 meV per atom in nine of ten, but about one magnetic run in fifty ended in another state."}}, "run_times": {"relaxation_and_ground_state": ["The learned potential PET-OMat, first guess at the structure, which DFT may not use (8 atoms): 9 s on 4 vCPUs (AMD EPYC).", "Our DFT code, r²SCAN+rVV10 single point, 2 runs (8 atoms): 21 s (32 k-points, spin-polarised) and 23 s (140 k-points) on 4 vCPUs (Intel Xeon).", "Our DFT code, r²SCAN+rVV10 relaxation (8 atoms, 32 k-points, 5 steps): 22 s on 4 vCPUs (Intel Xeon).", "Our DFT code, r²SCAN+rVV10 single point with band energies (8 atoms, 32 k-points, bands at 96 k-points): 10 s on 16 vCPUs (Intel Xeon).", "Our DFT code, r²SCAN+rVV10 single point with band energies, 2 runs (8 atoms, 32 k-points): 24 s (bands at 42 k-points) and 25 s (bands at 23 k-points) on 4 vCPUs (Intel Xeon)."]}}